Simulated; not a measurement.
{"formula": "Pd3(AsO4)2", "space_group": "P-1", "property": "lattice thermal conductivity", "of": {"temperature_K": 300}, "method": {"name": "the phonons' Boltzmann equation with three-phonon, four-phonon and isotope scattering, and wave-like tunnelling between branches, on forces from r²SCAN", "program": "The DFT code, phono3py 4.13 and FourPhonon 1.3, with our own scripts for the force constants", "known_error": "In our test of r²SCAN near 300 K on 44 crystals that are bonded in three dimensions, it lay typically 13% above single crystals' measured values and 50% above polycrystals', and one in ten was off by a factor of 2."}, "notes": ["The conductivity is a mean over directions, for the perfect lattice as it is at 0 K, whether or not that survives to this temperature.", "The force constants were fitted to the forces in 142 randomly displaced supercells, with Born charges found by perturbation theory with r²SCAN.", "The strongest bonds set the cubic forces' share, which says little of a loosely held atom.", "The carriers' medians are weighted by the heat that each mode carries, and that of the free path needn't be the product of the other two. These medians follow whichever modes still carry the heat, so more scattering can raise them.", "The carriers' speed along a direction is only its part that way, and the figures that name no direction are of the mean.", "Branches are counted from the lowest at each wavevector.", "The phonons' mesh has 567 wavevectors, and a listed mode's share of the heat is that of all its equivalent wavevectors together. The modes nearest Γ also stand for the longer waves that the mesh misses, so their shares, and those of the lowest frequencies, depend on the mesh.", "Tunnelling between branches is in the conductivity, and is left out of the shares of the heat and of the medians.", "The crystal is taken as perfectly ordered, and any mixing of its elements on one kind of site, as in a solid solution, would usually lower the conductivity, and greatly if their masses differ widely.", "An element's sites are numbered in the order in which the structure lists them.", "Wavevectors q are in the reciprocal axes of the conventional cell."], "caution": "The crystal's structure or ground state is in some doubt; see the notes after the results.", "values": {"conductivity_W_per_m_K": 10, "conductivity_by_axis_W_per_m_K": {"a": 12, "b": 6.1, "c": 8.6}, "principal_conductivities_W_per_m_K": [4.0, 8.6, 18], "isotopically_pure_conductivity_W_per_m_K": 10, "conductivity_in_100_nm_grains_W_per_m_K": 5.8, "conductivity_by_axis_within_one_100_nm_grain_W_per_m_K": {"a": 6.5, "b": 3.6, "c": 5.2}, "frequency_below_which_heat_is_carried_in_100_nm_grains_cm-1": {"50%": 69, "90%": 168}, "percent_of_heat_by_the_lowest_three_branches_in_100_nm_grains": 67, "lattice_thermal_diffusivity_mm2_per_s": 4.7, "isochoric_heat_capacity_MJ_per_m3_K": 2.15, "heat_carriers": {"median_free_path_nm": 73, "median_speed_km_per_s": 2.6, "median_lifetime_ps": 22, "percent_of_heat_capacity_that_carries_half_the_heat": 1.0}, "heat_carriers_along_the_best_direction": {"median_speed_km_per_s": 2.5, "median_lifetime_ps": 22, "percent_of_heat_capacity_that_carries_half_the_heat": 0.54}, "heat_carriers_along_the_worst_direction": {"median_speed_km_per_s": 1.3, "median_lifetime_ps": 23, "percent_of_heat_capacity_that_carries_half_the_heat": 0.84}, "frequency_below_which_heat_is_carried_cm-1": {"50%": 50, "90%": 133}, "percent_of_heat_by_frequency_cm-1": {"0 to 20": 8, "20 to 40": 28, "40 to 60": 26, "60 to 80": 14, "80 to 100": 7, "100 to 120": 5, "120 to 140": 3, "140 to 160": 2, "160 to 180": 2, "over 180": 5}, "percent_of_heat_by_branch": {"1": 20, "2": 28, "3": 32, "4": 4, "5": 3, "6": 2, "7 to 39": 11}, "modes_that_carry_the_most_heat": [{"branch": 3, "at": "q = (0, 1/9, 0)", "equivalent_wavevectors": 2, "frequency_cm-1": 36, "speed_km_per_s": 6.5, "lifetime_ps": 74, "percent_of_heat": 3.9}, {"branch": 2, "at": "q = (0, 0, 1/7)", "equivalent_wavevectors": 2, "frequency_cm-1": 21, "speed_km_per_s": 4.1, "lifetime_ps": 120, "percent_of_heat": 3.0}, {"branch": 3, "at": "q = (1/9, 1/9, 0)", "equivalent_wavevectors": 2, "frequency_cm-1": 27, "speed_km_per_s": 4.8, "lifetime_ps": 82, "percent_of_heat": 2.7}, {"branch": 3, "at": "q = (1/9, 0, 0)", "equivalent_wavevectors": 2, "frequency_cm-1": 50, "speed_km_per_s": 6.6, "lifetime_ps": 38, "percent_of_heat": 2.4}, {"branch": 2, "at": "q = (0, 1/9, 0)", "equivalent_wavevectors": 2, "frequency_cm-1": 14, "speed_km_per_s": 2.5, "lifetime_ps": 240, "percent_of_heat": 1.9}, {"branch": 2, "at": "q = (0, 1/9, 1/7)", "equivalent_wavevectors": 2, "frequency_cm-1": 29, "speed_km_per_s": 4.2, "lifetime_ps": 66, "percent_of_heat": 1.7}, {"branch": 2, "at": "q = (1/9, 1/9, 0)", "equivalent_wavevectors": 2, "frequency_cm-1": 17, "speed_km_per_s": 2.6, "lifetime_ps": 140, "percent_of_heat": 1.4}, {"branch": 3, "at": "q = (0, 1/9, −1/7)", "equivalent_wavevectors": 2, "frequency_cm-1": 54, "speed_km_per_s": 6.2, "lifetime_ps": 30, "percent_of_heat": 1.3}], "heat_capacity_weighted_anharmonic_linewidth_percent_of_frequency": 1.6, "cubic_forces_at_classical_thermal_displacements_percent_of_harmonic": 17, "four_phonon_percent_of_heat_carrying_phonons_scattering": 15, "tunnelling_percent_of_conductivity": 2}, "structure": {"cell": {"a": 5.269, "b": 6.293, "c": 6.382, "alpha": 75.84, "beta": 88.47, "gamma": 64.9}, "sites": [["Pd", "1a", 0, 0, 0], ["Pd", "2i", 0.253, 0.182, 0.3327], ["As", "2i", 0.3353, 0.3143, 0.7938], ["O", "2i", 0.1392, 0.5908, 0.6369], ["O", "2i", 0.1648, 0.2322, 0.0152], ["O", "2i", 0.3542, 0.7026, 0.1326], ["O", "2i", 0.3597, 0.0973, 0.6572]], "relaxed_in": "r²SCAN", "starting_structure": "a calculated one from the Open Quantum Materials Database"}, "ground_state": {"method": "r²SCAN", "program": "dft", "energy_above_hull_meV_per_atom": 72, "magnetic_order": "none"}, "notes_on_the_results": {"notes": ["The direction of the lowest principal value lies 38° from b.", "The conductivity would be 18% higher without four-phonon scattering, and 1% lower in the relaxation-time approximation.", "Our own correction for the longest sound waves, which phono3py's mesh samples poorly, gives 14% of the conductivity.", "The grains' walls are taken to scatter every phonon. The conductivity in grains includes 0.24 W/(m K) of tunnelling, which was calculated again with the walls' scattering added to the modes' widths. The values by axis within one grain include tunnelling.", "By the fitted force constants, the lowest optical mode at Γ is 103 cm⁻¹, with 57% of its kinetic energy on Pd (57% on Pd2), 32% on O (17% on O3 and 10% on O2) and 11% on As; and the lowest mode of the waves that double the cell, at q = (1/2, 1/2, 1/2), is 38 cm⁻¹, with 63% of its kinetic energy on Pd (43% on Pd2 and 19% on Pd1), 25% on O and 12% on As. Under 40 cm⁻¹ the fit can be off by tens of cm⁻¹, and can hide a weak instability. A mode can be low because its atoms are heavy, so these shares needn't show which atom is held most loosely.", "A separate calculation of its harmonic spectrum, by frozen waves, found no imaginary mode at its own wavevectors.", "The remaining notes are on the crystal's structure and ground state.", "In our tests on compounds of Rh, Ir, Pd, Pt or Au with oxygen or a halogen, so narrow a gap in r²SCAN was typically 45 to 65% narrower than HSE06's, which may itself be too wide."]}, "run_times": {"this_property": ["Drawing of randomly displaced supercells: 1 s on 4 vCPUs (AMD EPYC).", "r²SCAN single point, 122 runs: from 7 s (52 atoms, 2×2×2 k-mesh) to 27 s (65 atoms, 8 k-points) on 16 vCPUs, summing to 29 min.", "r²SCAN single point, 24 runs (39 atoms, 12 k-points): 29 to 36 s each on 4 vCPUs (Intel Xeon), summing to 13 min.", "r²SCAN DFPT permittivity and Born charges with their ground state (13 atoms, 120 k-points, further k-points of its own for the field's response): 1.9 min on 16 vCPUs (Intel Xeon).", "phono3py and FourPhonon, phonon Boltzmann transport with three-phonon scattering and randomly sampled four-phonon processes, after a fit of force constants to given forces (13 atoms, 567 three-phonon q-points): 6.6 min on 16 vCPUs (AMD EPYC).", "Together these used 11 vCPU-hours."]}}